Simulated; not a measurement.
{"formula": "Dy3AgGeS7", "space_group": "P6_3", "property": "point defect", "of": {"defect": "S vacancy", "site": ["S", "6c", 0.1016, 0.5807, 0.6514]}, "method": {"name": "HSE06 supercell at one k-point, with the atoms held where r²SCAN left them after a search in PBEsol, and corrected for its size", "program": "VASP 6.6.1, with our DFT code for the band gap and the permittivities, and pydefect 0.10.1 for the correction", "known_error": "Seven anion vacancies' levels were 0.5 eV from measured ones on average."}, "notes": ["Only the nearest neighbours are listed, so longer bonds may be left out.", "The remaining notes are on the crystal's structure and ground state.", "Dy is calculated as trivalent, with its 4f electrons held in the core, so their moment and levels are left out. Its PAW file is pslibrary's, regenerated with an added f projector that was set by agreement with VASP.", "r²SCAN puts Cu's and Ag's filled d levels too high, so such a compound's gap is typically 0.6 to 1.1 eV too narrow, and can close."], "caution": "Some of these results are doubtful; see the notes after them.", "values": {"host_band_gap_eV": 2.92, "stable_charges": [2, 0], "further_charges_may_be_stable": true, "transition_levels": [{"charges": "+2/0", "above_valence_band_eV": 1.0, "below_conduction_band_eV": 1.93}]}, "structure": {"cell": {"a": 9.981, "c": 5.774}, "sites": [["Ag", "2a", 0, 0, 0], ["Dy", "6c", 0.1332, 0.361, 0.3978], ["Ge", "2b", "1/3", "2/3", 0.813], ["S", "2b", "1/3", "2/3", 0.1919], ["S", "6c", 0.107, 0.275, 0.9366], ["S", "6c", 0.1016, 0.5807, 0.6514]], "relaxed_in": "r²SCAN", "starting_structure": "a guess, made by putting other elements into another crystal's structure, and relaxing or resizing it with learned potentials"}, "ground_state": {"method": "r²SCAN", "program": "our DFT code", "energy_above_hull_meV_per_atom": 10, "magnetic_order_without_4f_moments": "none"}, "notes_on_the_results": {"notes": ["Charges from +2 to 0 were calculated, in a supercell of 48 atoms whose images lie 10.0 Å apart. There, at one mean-value k-point, away from Γ, VASP relaxed eight defect structures with PBEsol, and then, with r²SCAN, the best at each charge that the defect held. A relaxation stops, often at its first step in the second functional, once it is predicted to gain under 4 meV more in the first or 8 meV in the second, and that gain is counted. One that runs out of steps may have up to 50 meV left. The size correction (after Kumagai and Oba) uses a static permittivity of 15.8 to 16.3 by axis. Of three sites it is on the one that is lowest at a charge of +2, by 0.52 and 0.89 eV in PBEsol. Its other charges were started only there, and on another site its levels may differ.", "VASP then ran HSE06 on three of the defect's structures and on the perfect cell, with the atoms held. Those are the states that were stable in r²SCAN or might become so, and the hybrid hasn't tested any other charge. The valence-band top is the perfect cell's highest level, moved by r²SCAN's step from its k-point to the true top, and the gap of 2.9 eV is HSE06's by our DFT code. The 4f electrons of Dy are held in the core, so any band edge, level or trapping that they would bring is left out.", "As the Fermi level rises through the gap, the defect's charge seems to go from +2 to 0. (+2/0) lies 1.00 eV above the valence-band top and 1.93 eV below the conduction-band bottom. It takes more than one electron at once (negative U), and there the charge +1 lies 0.44 eV higher. No negative state was found to be stable in the gap.", "Counting from the valence-band top, the study from r²SCAN's energies, in the same gap, has (+2/0) at 0.91 eV.", "At a charge of +2, one Ge atom nearby moves 1.1 Å away from the site, and then has 4 S at 2.16 to 2.35 Å. At a charge of 0, its nearest Ge (at first 2.23 Å away) moves about 0.4 Å inwards.", "No run was made at a negative charge, since the search stops where PBEsol shows no level of the defect's own for more electrons, so such a state isn't ruled out.", "The study in r²SCAN has these doubts, which the hybrid hasn't tested. A separate search, for the crystal's doping limits, found this defect lower, with a formation energy at the valence-band top of 5.93 eV at a charge of −2, though perhaps on another site. So a stable charge or a level may be missing or wrong here.", "HSE06 often makes so wide a gap too narrow, by a few tenths of an eV or, in the widest, by over 2 eV, so levels may lie further from one edge or both than is given, and one just inside the true gap may be missed."]}, "run_times": {"this_property": ["Our DFT code, r²SCAN single point (24 atoms, 36 k-points): 14 s on 4 vCPUs (AMD EPYC).", "Our DFT code, HSE06 single point with band energies (24 atoms, 36 k-points, bands at 4 k-points): 11 min on 16 vCPUs (Intel Xeon).", "Our DFT code, r²SCAN single point with band energies (24 atoms, 45 k-points, bands at 4 k-points): 22 s on 4 vCPUs (AMD EPYC).", "Our DFT code, r²SCAN DFPT Γ-point phonons, permittivity and Born charges with their ground state (24 atoms, 45 k-points, 288-point k-mesh for the field's response in a reduced basis): 26 min on 16 vCPUs (Intel Xeon).", "pydefect, finite-size charge corrections, 10 runs: 2 to 3 s each on 4 vCPUs (AMD EPYC), summing to 24 s.", "Its runs, timed or not, include those on the perfect crystal, and the semilocal search for the defect's structures."]}}